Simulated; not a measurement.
{"formula": "FeNb2O6", "space_group": "Pbcn", "property": "a calculation that gave no result", "of": {"calculation": "magnetocrystalline anisotropy", "settings": {"functional": "r2SCAN", "self-consistent": false}}, "method": {"name": "magnetocrystalline anisotropy, for the crystal as relaxed in r²SCAN+U (U = 2.5 eV on Fe)", "program": "dft"}, "notes": ["The remaining notes are on the crystal's structure and ground state.", "In our tests on oxides, the gap in r²SCAN with a U missed measured ones by 0.5 eV on average, and was about as often too wide as too narrow.", "r²SCAN+U can choose the wrong magnetic order, or give one to a crystal that really has none."], "caution": "The crystal's structure or ground state is in some doubt; see the notes after the results.", "structure": {"cell": {"a": 14.284, "b": 5.765, "c": 5.051}, "sites": [["Fe", "4c", 0, 0.168, 0.25], ["Nb", "8d", 0.1607, 0.3171, 0.7453], ["O", "8d", 0.0807, 0.1155, 0.8985], ["O", "8d", 0.0966, 0.3987, 0.4234], ["O", "8d", 0.2444, 0.3736, 0.0724]], "relaxed_in": "r²SCAN+U (U = 2.5 eV on Fe)", "starting_structure": "a measured one from the Crystallography Open Database"}, "ground_state": {"method": "r²SCAN+U", "program": "dft", "energy_above_hull_meV_per_atom": 0, "magnetic_order": "antiferromagnetic", "kind_of_order_is_decided_in_this_method": false}, "notes_on_the_results": {"notes": ["The anisotropy is not settled, since the spins' response to spin–orbit coupling comes out unstable. An unstable response may be the method's fault, or the calculated collinear order may be no minimum.", "The remaining notes are on the crystal's structure and ground state.", "The magnetic order is undecided, since the lowest states are too close to rank with confidence.", "The gap depends on the order: in r²SCAN+U and on the same k-points, another state, with a net moment of 4.0 μB per formula unit, has a gap that is 0.11 eV narrower."]}, "run_times": {"this_calculation": ["r²SCAN single point with force-theorem magnetic anisotropy, stopped by an error, 3 runs (36 atoms, 30 k-points, spin-polarised): 63 s to 3.2 min each on 16 vCPUs (AMD EPYC), summing to 5.7 min."]}}